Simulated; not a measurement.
{"formula": "Al(SH)S", "space_group": "Cmc2_1", "property": "relaxed structure and formation energy", "method": {"name": "r²SCAN+rVV10", "program": "dft", "known_error": "On layered crystals in our tests, it missed measured formation enthalpies by 0.08 eV per atom and volumes by 1.9% on average. Its competing phases and elements may have used any of our builds. Put on one zero, their energies agreed within 0.13 meV per atom in nine of ten, but about one magnetic run in fifty ended in another state."}, "notes": ["A learned potential took the relaxation's first steps, and DFT finished it. No distortion of lower symmetry was looked for, except any that an order of spins or orbitals brings, so the crystal may be unstable against one.", "The hull is built from a list of measured and predicted phases of these elements, in the same method. Most of those were relaxed by a learned potential and then loosely by DFT, which in a few left the potential's cell as it was.", "The formation energy leaves out zero-point energy, which matters with so much hydrogen.", "A label such as S1 counts that element's sites, in the structure's order.", "The formation energy is relative to fcc Al, H₂ molecules and orthorhombic S₈.", "Our list of phases has no other structure of this formula, so none was compared.", "The gap in r²SCAN+rVV10 is typically 20 to 30% too narrow, by our tests."], "structure": {"cell": {"a": 3.456, "b": 16.533, "c": 4.846}, "sites": [["Al", "4a", 0, 0.1908, 0], ["H", "4a", 0, 0.4347, 0.2621], ["S", "4a", 0, 0.2069, 0.502], ["S", "4a", 0, 0.4093, 0.5264]], "relaxed_in": "r²SCAN+rVV10", "before_relaxation": {"source": "a calculated one, made by putting other elements into a structure from the Materials Project or the Crystallography Open Database and relaxing it with the learned potential PET-OMat", "space_group": "Cmc2_1", "cell": {"a": 3.484, "b": 17.418, "c": 4.88}, "sites": [["Al", "4a", 0, 0.1932, 0], ["H", "4a", 0, 0.4257, 0.2616], ["S", "4a", 0, 0.2096, 0.5012], ["S", "4a", 0, 0.4033, 0.527]]}}, "values": {"formation_energy_eV_per_atom": -0.839, "energy_above_hull_meV_per_atom": 15, "cohesive_energy_eV_per_atom": 3.9, "band_gap_eV": 2.28, "gap_is_direct": true, "least_direct_gap_eV": 2.28, "density_g_per_cm3": 2.21, "volume_Å3_per_atom": 17.31, "magnetic_order": "none", "dimensions_of_bonding": 2, "is_polar": true, "nearest_neighbours_Å": {"H–S": 1.35, "Al–S": 2.4}, "neighbours": {"Al": "6 S at 2.40 to 2.45 Å [AlS₆ octahedron, angles 85 to 97°]", "H": "1 S at 1.35 Å, facing 1 S at 2.82 Å (S–H···S 132°)", "S1": "4 Al (2 at 2.42, 1 at 2.43 and 1 at 2.45 Å)", "S2": "1 H at 1.35 Å and 2 Al at 2.40 Å (Al–S–Al 92°)"}, "shortest_distances_of_other_pairs_Å": {"Al–Al": 3.46}, "lowest_mixture_of_other_formulas": [{"formula": "Al2S3", "space_group": "I4_1/amd", "share_of_atoms": 0.625, "formation_energy_eV_per_atom": -1.26, "structure_is_from": "the Materials Project"}, {"formula": "H2S", "space_group": "Pbcm", "share_of_atoms": 0.375, "formation_energy_eV_per_atom": -0.175, "structure_is_from": "the Materials Project"}], "energy_above_that_mixture_meV_per_atom": 15}, "notes_on_the_results": {"notes": ["Through its 6 S, Al shares edges with 6 Al, and corners with 2 Al (Al–S–Al 167°).", "The strongest bonds, judged by their lengths, form layers, and the shortest contact between those is H–S at 2.82 Å. Between atoms other than H it is S–S at 3.86 Å.", "No moments survive from a start with parallel spins.", "The band gap is direct, at Γ. The valence bands are as high at the zone-boundary point k = (0, 1, 0), to within 0.01 eV. Here k is in the reciprocal axes of the conventional cell."]}, "run_times": {"relaxation_and_ground_state": ["r²SCAN+rVV10 single point (8 atoms, 60 k-points, spin-polarised): 6 s on 4 vCPUs (Intel Xeon 6975P-C).", "r²SCAN+rVV10 relaxation, 2 runs (8 atoms): 9 s (336 k-points, 2 steps) and 17 s (60 k-points, 8 steps) on 4 vCPUs (Intel Xeon).", "r²SCAN+rVV10 single point with band energies, 2 runs (8 atoms, 60 k-points): 4 s (bands at 8 k-points) and 7 s (bands at 96 k-points) on 4 vCPUs (Intel Xeon 6975P-C).", "Together these used 2.9 vCPU-minutes."]}}